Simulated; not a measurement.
{"formula": "Li2TlPuO6", "space_group": "R3", "property": "band gap", "method": {"name": "HSE06, without phonons or spin–orbit coupling", "program": "dft", "known_error": "We have no test on such magnets, and in our tests on four magnetic dioxides of actinides HSE06 missed the measured gap by 0.3 eV on average."}, "notes": ["Whether the gap is direct is judged in the zone of the magnetic cell, which is twice as large as the crystal's primitive cell and folds its bands.", "Spin–orbit coupling, which is left out, splits a partly filled f shell, and may change this gap markedly.", "The remaining notes are on the crystal's structure and ground state.", "A partly filled 5f shell has several states in r²SCAN, and a calculation can end in one that is up to 0.1 eV per atom above the lowest, with another gap and another ranking of the magnetic orders.", "r²SCAN puts the filled 5f levels of plutonium too high and the empty ones too low, so the real gap may be much wider than r²SCAN's, as it was by 1.5 to 2 eV in our tests of three dioxides.", "r²SCAN can choose the wrong magnetic order, or give one to a crystal that really has none."], "caution": "The crystal's structure or ground state is in some doubt; see the notes after the results.", "structure": {"cell": {"a": 5.333, "c": 14.588}, "sites": [["Li", "3a", 0, 0, 0], ["Li", "3a", 0, 0, 0.4811], ["Tl", "3a", 0, 0, 0.2088], ["Pu", "3a", 0, 0, 0.702], ["O", "9b", 0.0072, 0.7052, 0.6191], ["O", "9b", 0.0073, 0.3577, 0.4418]], "relaxed_in": "r²SCAN", "starting_structure": "a calculated one from the Alexandria database"}, "values": {"band_gap_eV": 2.2, "gap_type": "indirect", "least_direct_gap_eV": 2.42, "band_gap_with_spin_orbit_eV": null}, "ground_state": {"method": "r²SCAN", "program": "dft", "energy_above_hull_meV_per_atom": 65, "band_gap_eV": 1.22, "band_gap_with_spin_orbit_eV": 1.13, "magnetic_order": "antiferromagnetic"}, "notes_on_the_results": {"notes": ["HSE06 with spin–orbit coupling isn't set up here for magnets. The change that the coupling makes in r²SCAN would leave a gap of 2.11 eV, but what it does to this partly filled shell there needn't hold in HSE06.", "The remaining notes are on the crystal's structure and ground state.", "The ground state's moments on plutonium are the spins alone, without the orbital moments that spin–orbit coupling brings. The real moments on plutonium, and their order, may be quite different, or they may vanish."]}, "run_times": {"this_property": ["HSE06 single point, 2 runs (20 atoms, 32 k-points, spin-polarised): 74 to 86 s each on 16 vCPUs (AMD EPYC).", "PBEsol+U single point, 2 runs (20 atoms, 16 k-points, spin-polarised): 7 to 9 s each on 4 vCPUs (AMD EPYC).", "PBEsol+U search for the lowest filling of the orbitals (20 atoms, 16 k-points, spin-polarised, light settings): 5 s on 4 vCPUs (AMD EPYC).", "Together these used 44 vCPU-minutes."]}}